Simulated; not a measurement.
{"formula": "Na2B4O7", "space_group": "P-1", "property": "relaxed structure and ground state", "method": {"name": "BLYP", "program": "dft", "in_general": "The crystal is relaxed with density functional theory in a plane-wave PAW code, using BLYP, a GGA functional, with spin. DFT starts from a learned potential's guess (PET-MAD or PET-OMat) where that lies near the starting structure, and from the starting structure too where the guess goes far. A few collinear magnetic orders are tried wherever a moment survives, and the relaxation keeps the starting symmetry unless such an order lowers it. All this is at 0 K, for perfectly ordered crystals, without zero-point energy, spin–orbit coupling, a Hubbard U or long-range dispersion forces."}, "structure": {"cell": {"a": 6.672, "b": 8.889, "c": 10.744, "alpha": 93.56, "beta": 94.03, "gamma": 91.06}, "sites": [["Na", "2i", 0.018, 0.0471, 0.2702], ["Na", "2i", 0.0588, 0.584, 0.6431], ["Na", "2i", 0.3249, 0.1518, 0.4816], ["Na", "2i", 0.3915, 0.3497, 0.8905], ["B", "2i", 0.1044, 0.308, 0.0769], ["B", "2i", 0.1538, 0.7618, 0.089], ["B", "2i", 0.162, 0.7776, 0.4699], ["B", "2i", 0.2554, 0.7382, 0.8692], ["B", "2i", 0.3332, 0.5654, 0.3553], ["B", "2i", 0.3721, 0.8257, 0.2967], ["B", "2i", 0.4248, 0.3273, 0.2256], ["B", "2i", 0.4525, 0.9375, 0.7731], ["O", "2i", 0.02, 0.8149, 0.5446], ["O", "2i", 0.0353, 0.703, 0.8368], ["O", "2i", 0.049, 0.2743, 0.9492], ["O", "2i", 0.1883, 0.8255, 0.208], ["O", "2i", 0.1866, 0.6176, 0.4353], ["O", "2i", 0.2886, 0.8959, 0.8344], ["O", "2i", 0.3001, 0.7337, 0.0083], ["O", "2i", 0.2997, 0.3494, 0.1062], ["O", "2i", 0.3018, 0.8762, 0.4218], ["O", "2i", 0.3445, 0.4137, 0.3342], ["O", "2i", 0.3683, 0.6312, 0.7955], ["O", "2i", 0.4019, 0.1643, 0.2579], ["O", "2i", 0.4594, 0.0839, 0.737], ["O", "2i", 0.4482, 0.6687, 0.3005]], "relaxed_in": "BLYP", "starting_structure": "a measured one from the Crystallography Open Database", "before_relaxation": {"space_group": "P-1", "cell": {"a": 6.549, "b": 8.626, "c": 10.491, "alpha": 93.25, "beta": 94.87, "gamma": 90.84}, "sites": [["Na", "2i", 0.0229, 0.0362, 0.2725], ["Na", "2i", 0.0608, 0.5781, 0.6437], ["Na", "2i", 0.3247, 0.1606, 0.4823], ["Na", "2i", 0.3898, 0.367, 0.8875], ["B", "2i", 0.1079, 0.3192, 0.0778], ["B", "2i", 0.1555, 0.7444, 0.0909], ["B", "2i", 0.1715, 0.7778, 0.4741], ["B", "2i", 0.2507, 0.7399, 0.8685], ["B", "2i", 0.3445, 0.556, 0.3666], ["B", "2i", 0.3817, 0.8155, 0.2994], ["B", "2i", 0.4291, 0.3227, 0.2288], ["B", "2i", 0.4489, 0.9466, 0.7797], ["O", "2i", 0.0253, 0.8189, 0.5449], ["O", "2i", 0.0281, 0.7053, 0.8351], ["O", "2i", 0.049, 0.2966, 0.9473], ["O", "2i", 0.1913, 0.8067, 0.2124], ["O", "2i", 0.1965, 0.6127, 0.4443], ["O", "2i", 0.284, 0.9026, 0.8408], ["O", "2i", 0.3016, 0.7226, 0.008], ["O", "2i", 0.3049, 0.3636, 0.1101], ["O", "2i", 0.3144, 0.8756, 0.4243], ["O", "2i", 0.3513, 0.4007, 0.345], ["O", "2i", 0.3607, 0.6348, 0.7879], ["O", "2i", 0.4005, 0.1544, 0.2497], ["O", "2i", 0.4516, 0.096, 0.7425], ["O", "2i", 0.4653, 0.6584, 0.3116]]}}, "values": {"volume_Å3_per_atom": 12.2, "density_g_per_cm3": 2.11, "formation_energy_eV_per_atom": -2.48, "band_gap_eV": 4.58, "least_direct_gap_eV": 4.63, "magnetic_order": "none"}, "measured": ["Measured at 298 K: a = 6.549 Å, b = 8.626 Å, c = 10.491 Å, α = 93.25°, β = 94.87° and γ = 90.84° (Nishiyasu and Kyono, Journal of Mineralogical and Petrological Sciences, 2023; COD 1570775). The relaxed volume is 7.6% larger. In the measured cell, the relaxed fractional coordinates put every atom within 0.20 Å of its measured place."], "notes_on_the_results": {"notes": ["Relaxed Na₂B₄O₇: space group P-1, 52 atoms in the primitive cell, 12.20 Å³ per atom, 2.11 g/cm³", "Neighbours: Na1 and Na4 have 6 O at 2.30 to 2.92 Å [more O from 3.34 Å]. Na2 has 6 O at 2.29 to 2.72 Å. Na3 has 7 O at 2.33 to 3.04 Å and 1 Na at 3.04 Å [1 more O at 3.46 Å]. B1, B2, B3, B5 and B8 have 3 O at 1.32 to 1.46 Å. B4, B6 and B7 have 4 O at 1.45 to 1.52 Å. O1 has 1 B at 1.32 Å and 3 Na (1 at 2.30, 1 at 2.33 and 1 at 2.38 Å). O2 has 2 B at 1.37 and 1.51 Å (124° apart) and 2 Na at 2.29 and 2.58 Å. O3, O4, O6, O7 and O8 have 2 B at 1.36 to 1.51 Å (119 to 130° apart) and 1 Na at 2.34 to 2.50 Å. O5, O11 and O12 have 2 B at 1.38 to 1.52 Å (118 to 123° apart) and 2 Na at 2.47 to 2.76 Å. O9 has 2 B at 1.41 and 1.50 Å (115° apart) and 3 Na (1 at 2.49, 1 at 2.65 and 1 at 2.92 Å). O10 and O13 have 2 B at 1.36 to 1.49 Å (128 to 130° apart) and 2 Na at 2.72 to 2.93 Å. O14 has 2 B at 1.37 and 1.50 Å (117° apart) and 2 Na at 2.38 and 3.04 Å. The shortest Na–B distance is 2.73 Å.", "Formation energy: −2.480 eV per atom, from bcc Na (space group Im-3m), α-rhombohedral B (space group R-3m) and O₂ molecules.", "Magnetism: no moments survive from a start with parallel spins.", "Band gap (BLYP): 4.58 eV, indirect, from the zone-boundary point k = (0, 0.5, −0.5) to Γ. The least direct gap is 4.63 eV, at Γ. Here k is in the reciprocal axes of the conventional cell."]}, "run_times": {"this_calculation": ["The learned potential PET-MAD, first guess at the structure, which DFT may not use (52 atoms): 20 s on 4 vCPUs (Intel Xeon).", "BLYP single point, 2 runs (52 atoms): 8 s (18 k-points, spin-polarised) and 18 s (72 k-points) on 16 vCPUs (AMD EPYC).", "BLYP relaxation (52 atoms, 18 k-points, 8 steps): 52 s on 16 vCPUs (Intel Xeon).", "BLYP single point with band energies, 2 runs (52 atoms, 18 k-points): 10 s (bands at 29 k-points) and 19 s (bands at 95 k-points) on 16 vCPUs (AMD EPYC).", "Together these used 30 vCPU-minutes."]}}